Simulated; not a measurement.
{"formula": "Au4Zn5", "space_group": "I4/mmm", "property": "electric field gradients and quadrupole couplings", "method": {"name": "r²SCAN", "program": "dft", "known_error": "These runs use's own PAW data, which differ from the ground state's."}, "notes": ["The gradients are for atoms at rest. Vzz is the tensor's principal value of largest size. A coupling is the size of eQVzz/h, for the isotope's tabulated quadrupole moment Q (Stone, IAEA, INDC(NDS)-0833, 2021). A site's number counts its element's sites in the structure's order.", "Spin–orbit coupling is left out, which can move the gradients at and beside Au. In our tests it moved some heavy elements' by next to nothing, and Bi's in Bi₂Se₃ by over half."], "caution": "Some of these results are doubtful; see the notes after them.", "structure": {"cell": {"a": 8.374, "c": 3.986}, "sites": [["Au", "8i", 0.3153, 0, 0], ["Zn", "2a", 0, 0, 0], ["Zn", "8h", 0.3338, 0.3338, 0]], "relaxed_in": "r²SCAN", "starting_structure": "a calculated one from the Alexandria database"}, "values": {"sites": {"Au": {"Vzz_1e21_V_per_m2": -1.24, "asymmetry": 0.93, "Vzz_axis": "along c", "isotope": "197Au", "quadrupole_coupling_size_MHz": 16.4, "highest_NQR_line_MHz": 9.31}, "Zn1": {"Vzz_1e21_V_per_m2": 3.28, "asymmetry": 0.0, "isotope": "67Zn", "quadrupole_coupling_size_MHz": 9.67, "highest_NQR_line_MHz": 2.9}, "Zn2": {"Vzz_1e21_V_per_m2": 1.87, "asymmetry": 0.44, "isotope": "67Zn", "quadrupole_coupling_size_MHz": 5.5, "highest_NQR_line_MHz": 1.59}}}, "ground_state": {"method": "r²SCAN", "program": "dft", "energy_above_hull_meV_per_atom": 51, "magnetic_order": "none"}, "notes_on_the_results": {"notes": ["At Au, a coarser mesh of k-points changes the gradient by 9%.", "By Löwdin's projections in the DFT code, Au's d orbitals hold 9.77 electrons, and dxy + dx²−y² − (dxz + dyz)/2 − dz² is 0.00, with z along the axis of Vzz. These counts move charge from anions to cations, so they compare only between sites with like neighbours, and to about 0.03 electron. A positive imbalance makes Vzz more positive, but uneven p orbitals, which aren't counted, often outweigh it.", "The gradient at Au is less sure than the known error says. Those of linear gold(I) were 11 to 38% too small, and those of square-planar gold(III) up to 1.9 mm/s off, most of all where the measured one is near zero.", "At Zn1 and Zn2, a coarser mesh of k-points may change the gradient by up to a quarter, or by 0.04 × 10²¹ V/m² where it is small.", "Where the asymmetry is near 1, Vzz's sign and axis say little.", "The remaining notes are on the crystal's structure and ground state.", "Another structure of this formula, one from Alexandria in space group C2/m, lies 25 meV per atom below the crystal."]}, "run_times": {"this_property": ["r²SCAN single point with electric field gradients (9 atoms, 3,000 k-points): 38 s on 4 vCPUs (Intel Xeon).", "r²SCAN single point with electric field gradients on a coarser k-mesh as a check (9 atoms, 1,440 k-points): 46 s on 4 vCPUs (Intel Xeon).", "r²SCAN single point (9 atoms, 648 k-points): 44 s on 4 vCPUs (Intel Xeon).", "Together these used 8.5 vCPU-minutes."]}}